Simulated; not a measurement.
{"formula": "Cs2AgGaCl6", "space_group": "Fm-3m", "property": "electric field gradients and quadrupole couplings", "method": {"name": "r²SCAN+rVV10", "program": "dft", "known_error": "In our tests on 74 crystals, 83 quadrupole couplings of various elements lay typically 10% from the measured ones, and within 25% four times in five, though small ones can be far off."}, "notes": ["The gradients are for atoms at rest. Vzz is the tensor's principal value of largest size. A coupling is the size of eQVzz/h, for the isotope's tabulated quadrupole moment Q (Stone, IAEA, INDC(NDS)-0833, 2021).", "The remaining notes are on the crystal's structure and ground state.", "r²SCAN+rVV10 puts Cu's and Ag's filled d levels too high, so such a compound's gap is typically 1 to 2 eV too narrow, and can close."], "values": {"sites": {"Cs": {"Vzz_1e21_V_per_m2": 0.0}, "Ag": {"Vzz_1e21_V_per_m2": 0.0}, "Ga": {"Vzz_1e21_V_per_m2": 0.0}, "Cl": {"Vzz_1e21_V_per_m2": 16.2, "asymmetry": 0.0, "Vzz_axis": "along ⟨100⟩ (towards a neighbouring Ga)", "isotope": "35Cl", "quadrupole_coupling_size_MHz": 32.0, "highest_NQR_line_MHz": 16.0}}}, "structure": {"cell": {"a": 10.184}, "sites": [["Cs", "8c", 0.25, 0.25, 0.25], ["Ag", "4a", 0, 0, 0], ["Ga", "4b", 0.5, 0.5, 0.5], ["Cl", "24e", 0.2656, 0, 0]], "relaxed_in": "r²SCAN+rVV10", "starting_structure": "a calculated one from the Open Quantum Materials Database"}, "ground_state": {"method": "r²SCAN+rVV10", "program": "dft", "energy_above_hull_meV_per_atom": 11, "magnetic_order": "none"}, "notes_on_the_results": {"notes": ["Among the atoms of Cl, Vzz lies along 3 different directions.", "By Löwdin's projections, Cl's p orbital along the axis of Vzz holds 1.66 electrons, and the two across it 1.88 each on average. These counts move charge from anions to cations, so they compare only between sites with like neighbours, and to about 0.03 electron. In our tests such counts followed large changes of a gradient, but not always those of about 10%."]}, "run_times": {"this_property": ["r²SCAN+rVV10 single point with electric field gradients (10 atoms, 5×5×5 k-mesh): 9 s on 4 vCPUs (AMD EPYC).", "r²SCAN+rVV10 single point (10 atoms, 5×5×5 k-mesh): 8 s on 4 vCPUs (AMD EPYC).", "Together these used 68 vCPU-seconds."]}}